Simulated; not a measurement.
{"film": "amorphous In–Ga–Sn oxide (In:Ga:Sn = 4:1:1)", "defect": "one added H", "series": "Added H atoms in amorphous In–Ga–Sn oxide (In:Ga:Sn = 4:1:1), from site to site", "method": "Plane-wave PAW DFT in our DFT code, at the one k-point (¼, ¼, ¼) and at the film's own fixed lattice. r²SCAN found the structures, with the middle of a smooth cutoff at 330 eV in the searches and then at 540 eV. HSE06, DD-PBE0 and HISS are single points at those structures, at 510 eV. DD-PBE0 has 1/ε∞ = 0.254 of exact exchange, by the film's calculated ε∞, and HISS is a double range-separated hybrid. An even number of electrons was relaxed without spin, and then tested for a lower magnetic state in r²SCAN, but in the hybrids only at saddles with a narrow gap. \"HSE06, relaxed\" is no single point, but has each structure converged again in HSE06. At each charge DFT relaxed starting structures about the site, and for a full shell that stayed there a learned potential proposed more. The lowest form at the site was taken, which needn't be the lowest in the cell. Where hops were searched, it then settled, step by step, into any lower minimum that it reaches with its electrons kept, either over less than 0.2 eV or, if that minimum is no hop away, by a way no higher than its lowest hop. Values are for the settled form unless they say otherwise. H was searched throughout one sphere, of radius 3.5 Å about an O, so its forms lie at different places. At +1 it's a hydroxyl. At −1 it was searched as H⁻ on metal, and separately as a hydroxyl beside two electrons that metals trap within 4.2 Å of the H, and a level takes the lower of those in each method unless it says otherwise. That second search mostly began by drawing two metals together as the O between them made way, or by making room for a lone pair on any Sn, Sb or Ge. It had no learned potential, hops or settling, so how fast its form arises is unknown, and charge 0 wasn't started from it. A hop moves an O or H by over 1.5 Å to another site, or changes what an H is bonded to. It keeps any trapped electrons at every minimum and saddle on its way, and in r²SCAN has a barrier back of at least 0.15 eV. Its barrier is r²SCAN's highest saddle over the start, with no zero-point energy or correction for images. Where it has several, those within 0.1 eV of that one were tested too, and some lower ones, as where its prefactor is large. Its rate adds the waiting time over any of them that lengthens the wait by a quarter or more in some method. An untested one may still be the slowest. A rate is along that one way, and counts no time in any minimum but the start. A hop's end may fall further. A single hop may be undone, so these aren't the activation energies of diffusion. Climbing-image nudged elastic bands (NEBs) ran towards the likeliest neighbouring minima. A saddle was sought at each hump, and any that converged was relaxed down both sides, until saddles, or NEBs with no hump, joined the two ends, or a few rounds had run. The lowest hops found are given, with each sort of end in turn. Rates are from harmonic transition-state theory with quantum modes and no thermal expansion, times Skodje and Truhlar's tunnelling factor for a parabolic barrier. A prefactor is one saddle's rate divided by exp(−barrier/kT), so it includes the zero-point energy, which the barrier leaves out. Every method's rate has r²SCAN's prefactor, in which any other mode within 15 cm⁻¹ of zero counts as 15. The modes are the whole cell's, at the lower cutoff. Structures and charges are r²SCAN's. A metal counts as bonded to O and to H within 2.65 and 2.45 Å for In, 2.35 and 2.2 Å for Ga and 2.6 and 2.35 Å for Sn. A bond to O is broken or made if it passes that by 0.15 Å on both sides. Coordinates are in Å from the O, the vacant site, the H or the middle of two H.", "film's_making": "The film is modelled by 6 cubic and periodic cells of 155 atoms, with no surface and no hydrogen of their own. They're fully oxidised (In at +3, Ga at +3, Sn at +4), so no cation dopes them, and they have no carriers. A learned potential cooled each from a melt, at 30 K/ps from 1,900 to 700 K, at no pressure. Its cations began mixed at random, and cells so small can't show whether they would separate. r²SCAN relaxed the cells to zero pressure, though a cube keeps a shear stress, mostly of 1 to 2 GPa, and aged them: it put a vacancy (neutral, and +2) or a proton at each O, or a hydride beside each metal atom, relaxed, undid that and relaxed again, and kept forms that were over 0.04 eV lower with no O–O or metal–metal bond. A wider search can still find lower ones. A sputtered or ALD film isn't made so, and its structure may differ.", "known_errors": "A random sample of defects was repeated, across some tens of amorphous oxides of In or Sn with various other cations. At the same structures, 55 r²SCAN barriers differed in VASP by 0.04 eV (root mean square; 5% of their mean). Against the RPA at the same structures, 227 barriers differed by 14% of their mean in r²SCAN, 8% in HSE06, 7% in DD-PBE0 and 18% in HISS (root mean squares). On average r²SCAN's were 7% lower, and HISS's 7% higher. The following tests are of the same methods in amorphous In–Ga–Zn oxides, and not in this film. At 34 sites r²SCAN's search was repeated with twice the effort and another seed. Of their 50 lowest barriers, 37 stayed within 0.05 eV. The rest moved by a median of 24%, and three several-fold, mostly as the defect began in another form. At the full cutoff and with opposite finite differences, 12 hops' r²SCAN prefactors moved by 0.08 of a decade (root mean square; 20%), but the harmonic approximation itself wasn't tested. Converged again in cells eight times as large, in r²SCAN at the lower cutoff, 61 barriers moved by 0.10 eV (root mean square; 12% of their mean), and most where the defect rearranges the film widely. Nine more had saddles whose filled level lay over r²SCAN's conduction edge or within 0.3 eV of it, and at least four of those ionised. Even with their electrons kept at the defect, the nine fell by 25% on average (17% in HSE06 at those structures), and two by over 75%. ", "lab_check": "Nothing that this method gives for defects in this film has been checked against measurements. Against six measured amorphous oxides with Sn or Mg, HSE06's gaps were on average 31% too narrow, and HISS's and DD-PBE0's 12 and 15% off (root mean squares). What follows is of the same method in oxides of In, Ga and Zn alone. We found no measurement of single hops in a film, or of H⁻'s, so only H⁺'s long-range diffusion was tested. For H⁺ in crystalline In₂O₃, HSE06's diffusivity at 450 °C was 6 times the measured one, within our bar of 30 times, but its activation energy was 44% (0.21 eV) too high, which misses our bar of 25%. In amorphous InGaZnO₄, HSE06's diffusivity (a geometric mean of eight cells) was off from four measured ones by a factor of 12 (from the logarithms' root mean square), within the bar of 30, being about 12 times too low at 100 °C and 19 times too high at 400. Its activation energy was 54% (0.44 eV) over the slope through those four, which misses the bar of 25%, and the other methods' were 46 to 68% over. The search was widened after the first comparison, in which HSE06 had a factor of 14 and 61%. The four are from one study, by way of a later paper's figure, of films rich in H whose ratio we took to be 1:1:1, and don't lie on one line: deuterium's slope up to 200 °C is 0.89 eV, and H's from 300 °C is 1.29. In crystalline ZnO, where we set no bar as measured slopes disagree, HSE06's diffusivity at 300 °C was about 85 times two measured ones, which traps may lower. Models of films' anneals and transistors' drift that were built on like calculations have missed their tests against measurements.", "cell": {"atoms": "In40 Ga10 Sn10 O95", "side_Å": 12.74, "film's_density_g/cm³": 6.61}, "site": "cell 2, site 96, an O that was chosen at random, apart from its cell's others", "charges": [{"charge": "+1", "start": {"hydrogen_is": "a hydroxyl", "hydrogen": [{"nearest_O_Å": 1.032, "next_O_Å": 1.43, "between_those_O_Å": 2.46, "nearest_O's_metals": "Ga at 1.96 Å (5 O), In at 2.14 Å (5 O), In at 2.61 Å (5 O)", "Bader_charge_e": 0.62}]}, "search": "16 relaxations at neighbouring places, 27 NEBs and 32 saddles", "hops": [{"hop": "the proton moves to another O", "saddles_on_the_way": 2, "at_the_highest": "H turns on its O", "H_moves_Å": [3.33], "film's_change": {"furthest_move": "O by 0.51 Å", "move_over_0.5_Å": "1 O", "bonds_broken": "1 Sn–O", "bonds_made": "1 In–O, 1 Ga–O and 1 Sn–O"}, "saddle": {"its_unstable_mode_moves_most": "H", "hydrogen": [{"nearest_O_Å": 0.966, "next_O_Å": 1.96, "between_those_O_Å": 2.92, "nearest_O's_metals": "Ga at 1.96 Å (5 O), In at 2.14 Å (5 O)", "Bader_charge_e": 0.58}], "atoms_within_3.5_Å_of_the_moving_H_xyz": "H 0.00 0.00 0.00; O -0.41 -0.69 -0.53; O 0.53 1.40 1.27; In 1.10 -0.43 2.03; Ga -0.81 0.26 -2.20; Ga 0.83 2.28 -0.39; O 2.42 -0.62 0.49; O -0.74 2.00 -1.45; O 2.00 1.24 -1.32; In 0.56 -2.32 -1.52; O -2.64 -0.73 0.83; O -0.12 -2.04 2.21; O 0.51 -0.88 -2.98; Sn -1.70 -2.48 1.05; Ga 3.29 1.05 0.13", "imaginary_wavenumber_cm⁻¹": 239}, "end": {"hydrogen_is": "a hydroxyl", "hydrogen": [{"nearest_O_Å": 0.974, "next_O_Å": 1.94, "between_those_O_Å": 2.52, "nearest_O's_metals": "Ga at 2.08 Å (5 O), In at 2.12 Å (5 O), Ga at 2.27 Å (5 O)", "Bader_charge_e": 0.59}]}, "end_over_the_start_eV": {"r²SCAN": 0.1, "HSE06": 0.17, "DD-PBE0": 0.17, "HISS": 0.24, "HSE06, relaxed": 0.16}, "barrier_eV": {"r²SCAN": 0.67, "HSE06": 0.69, "DD-PBE0": 0.69, "HISS": 0.71, "HSE06, relaxed": 0.69}, "barrier's_range_across_methods": {"eV": 0.04, "percent_of_their_mean": 6}, "zero-point_change_eV": -0.02, "other_saddles_that_slow_it": [{"over_r²SCAN's_highest_eV": {"r²SCAN": -0.12, "HSE06": -0.07, "DD-PBE0": -0.06, "HISS": 0.01}, "imaginary_wavenumber_cm⁻¹": 923, "zero-point_change_eV": -0.12, "prefactor_THz": {"100 °C": 1100.0, "250 °C": 400.0, "400 °C": 250.0}}], "rates": {"100 °C": {"prefactor_THz": 43.0, "log10_of_the_rate_per_second": {"r²SCAN": 4.6, "HSE06": 4.3, "DD-PBE0": 4.3, "HISS": 4.0, "HSE06, relaxed": 4.3}, "range_in_decades": 0.6, "H's_rate_over_D's": 1.0}, "250 °C": {"prefactor_THz": 53.0, "log10_of_the_rate_per_second": {"r²SCAN": 7.3, "HSE06": 7.0, "DD-PBE0": 7.1, "HISS": 6.8, "HSE06, relaxed": 7.0}, "range_in_decades": 0.5, "H's_rate_over_D's": 1.1}, "400 °C": {"prefactor_THz": 63.0, "log10_of_the_rate_per_second": {"r²SCAN": 8.8, "HSE06": 8.6, "DD-PBE0": 8.6, "HISS": 8.3, "HSE06, relaxed": 8.6}, "range_in_decades": 0.4, "H's_rate_over_D's": 1.1}}, "notes": ["Its rates, and H's over D's (in r²SCAN), count the other saddle given too, while the barrier and the prefactor beside them are those of r²SCAN's highest alone. A height over it is from single points at both saddles, as the search left them, with spin tested only at a narrow gap. Relaxed HSE06 takes HSE06's."]}, {"hop": "the proton moves to another O", "saddles_on_the_way": 2, "H_moves_Å": [3.31], "film's_change": {"furthest_move": "O by 0.52 Å", "move_over_0.5_Å": "1 O", "bonds_broken": "1 Sn–O", "bonds_made": "1 In–O, 1 Ga–O and 1 Sn–O"}, "saddle": {"its_unstable_mode_moves_most": "H", "hydrogen": [{"nearest_O_Å": 1.126, "next_O_Å": 1.38, "between_those_O_Å": 2.46, "nearest_O's_metals": "Ga at 1.91 Å (4 O), Ga at 2.10 Å (5 O), In at 2.17 Å (5 O)", "Bader_charge_e": 0.62}], "atoms_within_3.5_Å_of_the_moving_H_xyz": "H 0.00 0.00 0.00; O 0.64 0.90 -0.23; O -1.09 -0.71 0.44; O 1.38 -0.82 1.61; Ga -0.51 2.09 0.73; Ga -2.08 0.01 -1.08; O -0.82 -1.13 -2.03; Ga 2.11 0.87 1.27; In -0.85 -2.56 -0.53; O -2.06 1.80 -0.38; In -0.32 -0.65 2.73; O -0.63 1.34 2.42; In 1.21 1.49 -2.24; O 1.70 2.80 1.16", "imaginary_wavenumber_cm⁻¹": 527}, "end": {"hydrogen_is": "a hydroxyl", "hydrogen": [{"nearest_O_Å": 0.977, "next_O_Å": 2.02, "between_those_O_Å": 2.84, "nearest_O's_metals": "Ga at 1.98 Å (5 O), Ga at 2.15 Å (5 O), In at 2.16 Å (5 O)", "Bader_charge_e": 0.62}]}, "end_over_the_start_eV": {"r²SCAN": 0.4, "HSE06": 0.49, "DD-PBE0": 0.49, "HISS": 0.56, "HSE06, relaxed": 0.48}, "barrier_eV": {"r²SCAN": 0.69, "HSE06": 0.75, "DD-PBE0": 0.75, "HISS": 0.84, "HSE06, relaxed": 0.74}, "barrier's_range_across_methods": {"eV": 0.15, "percent_of_their_mean": 19}, "zero-point_change_eV": -0.1, "other_saddles_that_slow_it": [{"over_r²SCAN's_highest_eV": {"r²SCAN": -0.02, "HSE06": -0.06, "DD-PBE0": -0.06, "HISS": -0.13}, "imaginary_wavenumber_cm⁻¹": 239, "zero-point_change_eV": -0.02, "prefactor_THz": {"100 °C": 43.0, "250 °C": 53.0, "400 °C": 63.0}}], "rates": {"100 °C": {"prefactor_THz": 320.0, "log10_of_the_rate_per_second": {"r²SCAN": 4.5, "HSE06": 4.0, "DD-PBE0": 4.0, "HISS": 3.1, "HSE06, relaxed": 4.1}, "range_in_decades": 1.3, "H's_rate_over_D's": 1.3}, "250 °C": {"prefactor_THz": 160.0, "log10_of_the_rate_per_second": {"r²SCAN": 7.1, "HSE06": 6.7, "DD-PBE0": 6.7, "HISS": 6.1, "HSE06, relaxed": 6.8}, "range_in_decades": 1.0, "H's_rate_over_D's": 1.3}, "400 °C": {"prefactor_THz": 110.0, "log10_of_the_rate_per_second": {"r²SCAN": 8.5, "HSE06": 8.2, "DD-PBE0": 8.2, "HISS": 7.7, "HSE06, relaxed": 8.3}, "range_in_decades": 0.8, "H's_rate_over_D's": 1.3}}, "notes": ["Its rates, and H's over D's (in r²SCAN), count the other saddle given too, while the barrier and the prefactor beside them are those of r²SCAN's highest alone. A height over it is from single points at both saddles, as the search left them, with spin tested only at a narrow gap. Relaxed HSE06 takes HSE06's."]}, {"hop": "the proton moves to another O", "saddles_on_the_way": 2, "H_moves_Å": [3.69], "film's_change": {"furthest_move": "In by 1.62 Å", "move_over_0.5_Å": "1 In, 1 Ga, 1 Sn and 1 O", "bonds_broken": "2 In–O, 1 Ga–O and 1 Sn–O", "bonds_made": "2 In–O, 1 Ga–O and 2 Sn–O"}, "saddle": {"its_unstable_mode_moves_most": "H", "hydrogen": [{"nearest_O_Å": 1.124, "next_O_Å": 1.33, "between_those_O_Å": 2.37, "nearest_O's_metals": "Sn at 2.14 Å (6 O), Sn at 2.18 Å (6 O), Sn at 2.26 Å (6 O)", "Bader_charge_e": 0.62}], "atoms_within_3.5_Å_of_the_moving_H_xyz": "H 0.00 0.00 0.00; O -0.77 -0.81 0.16; O 0.60 1.12 0.39; Sn -0.73 0.09 2.10; In 2.48 0.53 -0.37; Ga 0.16 2.38 -1.01; O 1.84 -1.32 -1.27; Sn -2.18 -0.55 -1.58; O -1.62 1.78 -1.42; Sn -0.41 -2.87 0.78; O -1.58 1.87 1.76; O 2.62 -0.89 1.26; O -0.69 -0.71 -2.88; O 1.78 1.73 -1.90; O 0.01 -1.91 2.55; O -3.37 -0.04 -0.07; O -0.46 -3.19 -1.20", "imaginary_wavenumber_cm⁻¹": 600}, "end": {"hydrogen_is": "a hydroxyl", "hydrogen": [{"nearest_O_Å": 0.978, "next_O_Å": 1.9, "between_those_O_Å": 2.83, "nearest_O's_metals": "Sn at 2.05 Å (6 O), In at 2.21 Å (6 O)", "Bader_charge_e": 0.6}]}, "end_over_the_start_eV": {"r²SCAN": 0.03, "HSE06": 0.22, "DD-PBE0": 0.23, "HISS": 0.47, "HSE06, relaxed": 0.22}, "barrier_eV": {"r²SCAN": 1.14, "HSE06": 1.35, "DD-PBE0": 1.37, "HISS": 1.69, "HSE06, relaxed": 1.35}, "barrier's_range_across_methods": {"eV": 0.55, "percent_of_their_mean": 40}, "zero-point_change_eV": -0.18, "rates": {"100 °C": {"prefactor_THz": 29000.0, "log10_of_the_rate_per_second": {"r²SCAN": 1.1, "HSE06": -1.8, "DD-PBE0": -2.1, "HISS": -6.4, "HSE06, relaxed": -1.8}, "range_in_decades": 7.4, "H's_rate_over_D's": 2.5}, "250 °C": {"prefactor_THz": 9800.0, "log10_of_the_rate_per_second": {"r²SCAN": 5.0, "HSE06": 2.9, "DD-PBE0": 2.8, "HISS": -0.3, "HSE06, relaxed": 3.0}, "range_in_decades": 5.3, "H's_rate_over_D's": 1.9}, "400 °C": {"prefactor_THz": 5900.0, "log10_of_the_rate_per_second": {"r²SCAN": 7.2, "HSE06": 5.6, "DD-PBE0": 5.5, "HISS": 3.1, "HSE06, relaxed": 5.7}, "range_in_decades": 4.1, "H's_rate_over_D's": 1.7}}, "notes": ["Its prefactor is unusually large, as the modes are much softer at the saddle. The harmonic rate may be too high, or another of its saddles may limit it."]}]}, {"charge": "−1", "start": {"hydrogen_is": "H on metal", "hydrogen": [{"nearest_O_Å": 2.427, "its_metals": "In at 1.80 Å (4 O), In at 1.89 Å (5 O)", "Bader_charge_e": -0.41}]}, "search": "22 relaxations at neighbouring places, 13 NEBs and 23 saddles", "ionising": "It can give electrons to the conduction band, as it becomes a hydroxyl. In r²SCAN the lowest such way found has its top 0.87 eV over the start. That is only an upper bound, and has no rate, since the band lies well over its true edge at this k-point.", "hops": [{"hop": "H moves among the metals", "saddles_on_the_way": 2, "H_moves_Å": [3.53], "film's_change": {"furthest_move": "O by 0.77 Å", "move_over_0.5_Å": "2 O", "bonds_broken": "3 In–O"}, "saddle": {"its_unstable_mode_moves_most": "H", "hydrogen": [{"nearest_O_Å": 2.247, "its_metals": "In at 1.93 Å (5 O), In at 2.02 Å (5 O)", "Bader_charge_e": -0.44}], "atoms_within_3.5_Å_of_the_moving_H_xyz": "H 0.00 0.00 0.00; In 1.07 -1.01 -1.26; In 0.11 1.99 -0.33; O -0.57 1.14 1.85; O 1.08 0.96 -1.91; O 2.48 -1.37 0.31; O 0.10 -2.81 -0.91; In 1.56 0.69 2.42; O -1.62 2.15 -1.46; In -2.25 -0.44 2.12; O 1.06 -1.35 2.71; O -3.18 -0.52 0.28; In -3.01 0.65 -1.39", "imaginary_wavenumber_cm⁻¹": 107}, "end": {"hydrogen_is": "H on metal", "hydrogen": [{"nearest_O_Å": 2.557, "its_metals": "In at 1.72 Å (4 O)", "Bader_charge_e": -0.32}]}, "end_over_the_start_eV": {"r²SCAN": 0.01, "HSE06": -0.02, "DD-PBE0": -0.02, "HISS": -0.02, "HSE06, relaxed": -0.02}, "barrier_eV": {"r²SCAN": 0.63, "HSE06": 0.72, "DD-PBE0": 0.73, "HISS": 0.84, "HSE06, relaxed": 0.73}, "barrier's_range_across_methods": {"eV": 0.22, "percent_of_their_mean": 30}, "zero-point_change_eV": -0.07, "other_saddles_that_slow_it": [{"over_r²SCAN's_highest_eV": {"r²SCAN": -0.01, "HSE06": -0.01, "DD-PBE0": -0.01, "HISS": -0.01}, "imaginary_wavenumber_cm⁻¹": 84, "zero-point_change_eV": -0.09, "prefactor_THz": {"100 °C": 140.0, "250 °C": 83.0, "400 °C": 64.0}}], "rates": {"100 °C": {"prefactor_THz": 63.0, "log10_of_the_rate_per_second": {"r²SCAN": 5.2, "HSE06": 4.0, "DD-PBE0": 3.9, "HISS": 2.3, "HSE06, relaxed": 3.8}, "range_in_decades": 2.9, "H's_rate_over_D's": 1.5}, "250 °C": {"prefactor_THz": 44.0, "log10_of_the_rate_per_second": {"r²SCAN": 7.4, "HSE06": 6.6, "DD-PBE0": 6.5, "HISS": 5.4, "HSE06, relaxed": 6.5}, "range_in_decades": 2.1, "H's_rate_over_D's": 1.3}, "400 °C": {"prefactor_THz": 37.0, "log10_of_the_rate_per_second": {"r²SCAN": 8.7, "HSE06": 8.0, "DD-PBE0": 8.0, "HISS": 7.1, "HSE06, relaxed": 7.9}, "range_in_decades": 1.6, "H's_rate_over_D's": 1.2}}, "notes": ["Its rates, and H's over D's (in r²SCAN), count the other saddle given too, while the barrier and the prefactor beside them are those of r²SCAN's highest alone. A height over it is from single points at both saddles, as the search left them, with spin tested only at a narrow gap. Relaxed HSE06 takes HSE06's."]}, {"hop": "from H on metal to a hydroxyl", "saddles_on_the_way": 1, "H_moves_Å": [2.15], "film's_change": {"furthest_move": "In by 0.64 Å", "move_over_0.5_Å": "1 In and 1 O", "bonds_broken": "1 In–O", "bonds_made": "1 In–O"}, "saddle": {"its_unstable_mode_moves_most": "H", "hydrogen": [{"nearest_O_Å": 1.442, "next_O_Å": 2.89, "between_those_O_Å": 3.85, "nearest_O's_metals": "In at 2.09 Å (4 O), In at 2.16 Å (5 O), In at 2.34 Å (5 O)", "its_metals": "In at 1.85 Å (5 O), In at 2.14 Å (5 O)", "Bader_charge_e": -0.09}], "atoms_within_3.5_Å_of_the_moving_H_xyz": "H 0.00 0.00 0.00; O -1.42 0.23 -0.13; In 1.68 -0.39 0.67; In -0.06 1.21 -1.76; In -1.97 1.60 1.34; O 1.04 -2.38 1.27; In -2.60 -1.41 0.63; O 2.08 1.94 1.04; O -0.28 3.03 -0.76; O 0.74 -0.11 -3.18; O 2.34 -2.16 -1.08", "imaginary_wavenumber_cm⁻¹": 889}, "end": {"hydrogen_is": "a hydroxyl", "hydrogen": [{"nearest_O_Å": 0.981, "next_O_Å": 2.99, "between_those_O_Å": 3.76, "nearest_O's_metals": "In at 2.12 Å (4 O), In at 2.16 Å (5 O)", "Bader_charge_e": 0.5}], "trapped_electrons": {"of_the_highest_filled_level": "In with 4 O has 18% (and gains 0.71 e), In with 4 O has 11% (and gains 0.30 e)", "closest_of_those_metals": "In–In at 2.94 Å, against 3.47 in the perfect film"}}, "end_over_the_start_eV": {"r²SCAN": -0.01, "HSE06": -0.22, "DD-PBE0": -0.22, "HISS": -0.2, "HSE06, relaxed": -0.22}, "barrier_eV": {"r²SCAN": 0.67, "HSE06": 0.66, "DD-PBE0": 0.67, "HISS": 0.81, "HSE06, relaxed": 0.68}, "barrier's_range_across_methods": {"eV": 0.15, "percent_of_their_mean": 21}, "zero-point_change_eV": -0.08, "rates": {"100 °C": {"prefactor_THz": 160.0, "log10_of_the_rate_per_second": {"r²SCAN": 5.2, "HSE06": 5.3, "DD-PBE0": 5.1, "HISS": 3.3, "HSE06, relaxed": 5.1}, "range_in_decades": 2.0, "H's_rate_over_D's": 2.9}, "250 °C": {"prefactor_THz": 75.0, "log10_of_the_rate_per_second": {"r²SCAN": 7.5, "HSE06": 7.5, "DD-PBE0": 7.4, "HISS": 6.1, "HSE06, relaxed": 7.4}, "range_in_decades": 1.4, "H's_rate_over_D's": 2.0}, "400 °C": {"prefactor_THz": 54.0, "log10_of_the_rate_per_second": {"r²SCAN": 8.7, "HSE06": 8.8, "DD-PBE0": 8.7, "HISS": 7.7, "HSE06, relaxed": 8.7}, "range_in_decades": 1.1, "H's_rate_over_D's": 1.7}}}]}], "note_on_the_runs": "A run of rough relaxations has up to four, with the time of all and the steps of the longest.", "run_times": ["rough r²SCAN relaxations of a search, in our DFT code, 10 runs (156 atoms): 242 to 730 s each on 4 vCPUs (AMD EPYC, Intel Xeon).", "rough r²SCAN bands, with their saddles and descents, in our DFT code, 40 runs (156 atoms): 277 to 6,921 s each on 4 vCPUs (AMD EPYC, Intel Xeon).", "r²SCAN saddle search and single point, in our DFT code, 6 runs (156 atoms): 207 to 326 s each on 8 vCPUs (AMD EPYC).", "single points in HSE06, DD-PBE0, HISS, with the search for lower states, in our DFT code, 10 runs (156 atoms): 41 to 59 s each on one H100.", "HSE06 saddle search and single point, in our DFT code, 5 runs (156 atoms): 28 to 41 s each on one H100.", "r²SCAN relaxation and single point, in our DFT code, 5 runs (156 atoms): 178 to 729 s each on 8 vCPUs (AMD EPYC, Intel Xeon).", "HSE06 relaxation and single point, in our DFT code, 5 runs (156 atoms): 23 to 27 s each on one H100.", "the whole cell's rough r²SCAN force constants, by finite differences, in our DFT code, 10 runs (156 atoms): 175 to 232 s each on one H100.", "single points in r²SCAN, HSE06, DD-PBE0, HISS, with the search for lower states, in our DFT code, 7 runs (156 atoms): 40 to 56 s each on one H100."]}